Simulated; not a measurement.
{"formula": "Sr3Hf2O7", "space_group": "Ccce", "property": "spin–orbit splittings at the band edges", "method": {"name": "r²SCAN with spin–orbit coupling", "program": "dft", "known_error": "In our tests on 11 semiconductors with no atom heavier than tellurium, r²SCAN's split-off energies were typically 5% under the measured ones (in Carrier and Wei, arXiv:cond-mat/0403409), while its gaps are usually too narrow, and its spin splittings have had only one test against measurement (Sakano et al., arXiv:1205.3005)."}, "notes": ["The bands, and so the gap, were made self-consistent with spin–orbit coupling, with no atom moved.", "The crystal has an inversion, which with time reversal keeps every level twofold, so no band's spins are split.", "Coordinates of k are in the reciprocal axes of the conventional cell.", "The remaining notes are on the crystal's structure and ground state.", "The gap in r²SCAN is typically 20 to 30% too narrow, by our tests."], "values": {"r²SCAN_gap_without_the_coupling_eV": 4.81, "r²SCAN_gap_with_the_coupling_eV": 4.75, "valence_top_at": "Γ", "conduction_bottom_at": "near k = (0, 0, 0.08)", "valence_spin_splitting_meV": 0, "valence_spin_splitting_coefficient_α_eV_Å": 0, "conduction_spin_splitting_meV": 0, "conduction_spin_splitting_coefficient_α_eV_Å": 0}, "structure": {"origin_choice": 2, "cell": {"a": 5.729, "b": 21.286, "c": 5.728}, "sites": [["Sr", "4a", 0, 0.25, 0.25], ["Sr", "8f", 0, 0.0615, 0.25], ["Hf", "8f", 0, 0.6516, 0.25], ["O", "4b", 0, 0.25, 0.75], ["O", "8f", 0, 0.5537, 0.25], ["O", "16i", 0.1992, 0.1532, 0.0507]], "relaxed_in": "r²SCAN", "starting_structure": "a calculated one from the Materials Project"}, "ground_state": {"method": "r²SCAN", "program": "dft", "energy_above_hull_meV_per_atom": 11, "magnetic_order": "none"}, "notes_on_the_results": {"notes": ["Without the coupling, neither edge is a threefold level that lies clear of the other bands, so no split-off energy is given."]}, "run_times": {"this_property": ["r²SCAN+SOC single point with band energies (24 atoms, 32 k-points, with a search for the band edges over many further k-points): 29 s on 16 vCPUs (AMD EPYC)."]}}